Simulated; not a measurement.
{"series": "Responses to fields and strains: ZrO2 with 2 Si on cation sites and 2 X on cation sites, in a cell of 32 formula units, stress-free", "what_changes": "the element X", "about": "These values are gathered from the members' own records, and the series may have further members that aren't given here. A pair of members is compared in the methods that have both. The methods disagree on it if two put it in opposite orders, each by more than any stated margin, and it's otherwise too close to tell if one is within that margin. Signs are counted likewise. A percentage is null where the mean size is within the margin. Agreement between methods doesn't show that they're right.", "quantities": [{"quantity": "the tetragonal phase's mean static permittivity", "methods_and_checks": ["DFT, for one domain at 0 K, from structures that the learned potential PET-MAD proposed. Each functional has its own relaxations. Against measurements, the static permittivity of stress-free cells in r²SCAN+rVV10 had errors of −31 to +145% (8 values) in HfO2 and its alloys and −11 to +27% (6 values) in ZrO2 and its alloys."], "members": [{"member": "Ce", "note": "In r²SCAN+rVV10, r²SCAN and HSE06 the tetragonal cell has distorted with the cell's own period, and only 54 to 75% of the Hf and Zr that could have eight bonds keep them. That can halve its permittivity. The other methods are in a less distorted form. In r²SCAN+rVV10 the tetragonal cell would deform if it were wholly free, so its permittivity is only that of a held cell. The other methods weren't tested for that.", "PBEsol": 34.5, "LDA": 31.4, "HSE06": 36.5}, {"member": "Ti", "note": "In r²SCAN+rVV10, r²SCAN, PBEsol and HSE06 the tetragonal cell has distorted with the cell's own period, and only 46 to 75% of the Hf and Zr that could have eight bonds keep them. That can halve its permittivity. In r²SCAN+rVV10 the tetragonal cell would deform if it were wholly free, so its permittivity is only that of a held cell. The other methods weren't tested for that.", "PBEsol": 50.5, "LDA": 37.6, "HSE06": 33.4}, {"member": "Sn", "note": "In r²SCAN+rVV10, r²SCAN, PBEsol and HSE06 the tetragonal cell has distorted with the cell's own period, and only 57 to 75% of the Hf and Zr that could have eight bonds keep them. That can halve its permittivity. The other methods are in a less distorted form. In r²SCAN+rVV10 the tetragonal cell would deform if it were wholly free, so its permittivity is only that of a held cell. The other methods weren't tested for that.", "PBEsol": 41.2, "LDA": 37.5, "HSE06": 37.2}]}, {"quantity": "the monoclinic phase's mean static permittivity", "methods_and_checks": ["DFT, for one domain at 0 K, from structures that the learned potential PET-MAD proposed. Each functional has its own relaxations. Against measurements, the static permittivity of stress-free cells in r²SCAN+rVV10 had errors of −31 to +145% (8 values) in HfO2 and its alloys and −11 to +27% (6 values) in ZrO2 and its alloys."], "members": [{"member": "Ce", "note": "In every method the monoclinic cell lies 28 to 35% of the way from the pure phase to the tetragonal phase, so its permittivity can be far from an undistorted one's.", "r²SCAN+rVV10": 20.1, "r²SCAN": 20.3, "PBEsol": 20.5, "LDA": 19.6, "HSE06": 19.5}, {"member": "Ti", "note": "In every method the monoclinic cell lies 32 to 38% of the way from the pure phase to the tetragonal phase, so its permittivity can be far from an undistorted one's.", "r²SCAN+rVV10": 20.7, "r²SCAN": 21.1, "PBEsol": 21.4, "LDA": 20.3, "HSE06": 20.3}, {"member": "Sn", "note": "In r²SCAN+rVV10 and r²SCAN the monoclinic cell lies 25 to 26% of the way from the pure phase to the polar phase, so its permittivity can be far from an undistorted one's. Of two searches for the stress-free monoclinic phase, before any neutral vacancy was added, the less distorted cell was kept, which lay 26% of the way to another phase or variant. The other, at 40%, was 5 meV per formula unit lower in r²SCAN+rVV10.", "r²SCAN+rVV10": 19.1, "r²SCAN": 19.4, "PBEsol": 19.7, "LDA": 19.5, "HSE06": 18.7}], "agreement": {"margin": 0.2, "all methods": {"on_each_member's_sign": {"agree": 3, "disagree": 0}, "on_each_pair's_order": {"agree": 2, "disagree": 0, "too_close_to_tell": 1}}, "r²SCAN against r²SCAN+rVV10": {"on_each_member's_sign": {"agree": 3, "disagree": 0}, "on_each_pair's_order": {"agree": 3, "disagree": 0}, "mean_difference": 0.3, "mean_absolute_difference_as_percent_of_the_mean_size": 1.5, "mean_absolute_difference_in_changes_between_members_as_percent_of_their_mean_size": 12.5}, "PBEsol against r²SCAN+rVV10": {"on_each_member's_sign": {"agree": 3, "disagree": 0}, "on_each_pair's_order": {"agree": 3, "disagree": 0}, "mean_difference": 0.567, "mean_absolute_difference_as_percent_of_the_mean_size": 2.8, "mean_absolute_difference_in_changes_between_members_as_percent_of_their_mean_size": 18.8}, "LDA against r²SCAN+rVV10": {"on_each_member's_sign": {"agree": 3, "disagree": 0}, "on_each_pair's_order": {"agree": 2, "disagree": 0, "too_close_to_tell": 1}, "mean_difference": -0.167, "mean_absolute_difference_as_percent_of_the_mean_size": 2.2, "mean_absolute_difference_in_changes_between_members_as_percent_of_their_mean_size": 56.2}, "HSE06 against r²SCAN+rVV10": {"on_each_member's_sign": {"agree": 3, "disagree": 0}, "on_each_pair's_order": {"agree": 3, "disagree": 0}, "mean_difference": -0.467, "mean_absolute_difference_as_percent_of_the_mean_size": 2.3, "mean_absolute_difference_in_changes_between_members_as_percent_of_their_mean_size": 12.5}}}]}